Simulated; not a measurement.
{"series": "recombinative desorption, as the cover of the other sites changes (reaction: H* + H* → H₂(g); crystal: Si; face: (001)-2×1; a guest atom: with one C atom in the nearest like top site that isn't bonded to the site; at the two atoms of one dimer (Si–H and Si–H))", "what_changes": "the cover of the other sites", "about": "These values are gathered from the members' own records, and the series may have further members that aren't given here. A pair of members is compared in the methods that have both. The methods disagree on it if two put it in opposite orders, each by more than any stated margin, and it's otherwise too close to tell if one is within that margin. Signs are counted likewise. A percentage is null where the mean size is within the margin. Agreement between methods doesn't show that they're right.", "quantities": [{"quantity": "the barrier from the lowest earlier minimum on the surface to the saddle, in eV", "methods_and_checks": [{"for": ["H"], "about": "Plane-wave PAW DFT on slabs in the DFT code, with no zero-point terms. A learned potential proposed the structures, r²SCAN+rVV10 converged them, and any other method is a single point on those. This sort of step missed our check against measurements. Against 6 measured barriers to the desorption of H₂ from Si, Ge and diamond, and of HCl and HBr from Ge, with zero-point terms added and the lowest of our mechanisms for each, r²SCAN+rVV10 was off by 0.33 eV on average (15% of their mean size), and too high in 4. On the same structures the error was 0.34 eV (15%) in HSE06-D3(BJ), 0.43 eV (19%) in rev-vdW-DF2, 0.49 eV (21%) in RPBE. Of 8 differences over 0.3 eV between those cases, r²SCAN+rVV10 had the right sign in 8, and was off by 0.63 eV (39%) on average. Most of the references rest on desorption peaks with an assumed prefactor, and are uncertain by about 15%. The largest misses, on diamond, are each for one mechanism. RPBE has no dispersion term, so can put a state that dispersion binds, as it does a large adsorbed molecule, far too high. The methods' agreement is therefore also counted without it. A value “on a cluster” is a hybrid's on the slab, corrected to the named method on a cluster that is cut from it, and so isn't independent of that hybrid's."}, {"for": ["none"], "about": "Plane-wave PAW DFT on slabs in the DFT code, with no zero-point terms. A learned potential proposed the structures, r²SCAN+rVV10 converged them, and any other method is a single point on those. This sort of step missed our check against measurements. Against 6 measured barriers to the desorption of H₂ from Si, Ge and diamond, and of HCl and HBr from Ge, with zero-point terms added and the lowest of our mechanisms for each, r²SCAN+rVV10 was off by 0.33 eV on average (15% of their mean size), and too high in 4. On the same structures the error was 0.34 eV (15%) in HSE06-D3(BJ), 0.43 eV (19%) in rev-vdW-DF2, 0.49 eV (21%) in RPBE. Of 8 differences over 0.3 eV between those cases, r²SCAN+rVV10 had the right sign in 8, and was off by 0.63 eV (39%) on average. Most of the references rest on desorption peaks with an assumed prefactor, and are uncertain by about 15%. The largest misses, on diamond, are each for one mechanism. RPBE has no dispersion term, so can put a state that dispersion binds, as it does a large adsorbed molecule, far too high. The methods' agreement is therefore also counted without it."}], "members": [{"member": "H", "r²SCAN+rVV10": 2.66, "CCSD(T) on a cluster": 2.84, "HSE06-D3(BJ)": 2.62, "rev-vdW-DF2": 2.49, "RPBE": 2.51, "ωB97M-V on a cluster": 2.83}, {"member": "none", "r²SCAN+rVV10": 2.47, "HSE06-D3(BJ)": 2.43, "rev-vdW-DF2": 2.31, "RPBE": 2.32}], "agreement": {"margin": 0.03, "all methods but CCSD(T) on a cluster and RPBE and ωB97M-V on a cluster": {"on_each_member's_sign": {"agree": 2, "disagree": 0}, "on_each_pair's_order": {"agree": 1, "disagree": 0}}, "all methods": {"on_each_member's_sign": {"agree": 2, "disagree": 0}, "on_each_pair's_order": {"agree": 1, "disagree": 0}}, "HSE06-D3(BJ) against r²SCAN+rVV10": {"on_each_member's_sign": {"agree": 2, "disagree": 0}, "on_each_pair's_order": {"agree": 1, "disagree": 0}, "mean_difference": -0.04, "mean_absolute_difference_as_percent_of_the_mean_size": 1.6, "mean_absolute_difference_in_changes_between_members_as_percent_of_their_mean_size": 0.0}, "rev-vdW-DF2 against r²SCAN+rVV10": {"on_each_member's_sign": {"agree": 2, "disagree": 0}, "on_each_pair's_order": {"agree": 1, "disagree": 0}, "mean_difference": -0.165, "mean_absolute_difference_as_percent_of_the_mean_size": 6.4, "mean_absolute_difference_in_changes_between_members_as_percent_of_their_mean_size": 5.3}, "RPBE against r²SCAN+rVV10": {"on_each_member's_sign": {"agree": 2, "disagree": 0}, "on_each_pair's_order": {"agree": 1, "disagree": 0}, "mean_difference": -0.15, "mean_absolute_difference_as_percent_of_the_mean_size": 5.8, "mean_absolute_difference_in_changes_between_members_as_percent_of_their_mean_size": 0.0}}}, {"quantity": "the largest rise on the whole way from the reactants to the products, any desorption included, in eV", "methods_and_checks": [{"for": ["H"], "about": "Plane-wave PAW DFT on slabs in the DFT code, with no zero-point terms. A learned potential proposed the structures, r²SCAN+rVV10 converged them, and any other method is a single point on those. This sort of step missed our check against measurements. Against 6 measured barriers to the desorption of H₂ from Si, Ge and diamond, and of HCl and HBr from Ge, with zero-point terms added and the lowest of our mechanisms for each, r²SCAN+rVV10 was off by 0.33 eV on average (15% of their mean size), and too high in 4. On the same structures the error was 0.34 eV (15%) in HSE06-D3(BJ), 0.43 eV (19%) in rev-vdW-DF2, 0.49 eV (21%) in RPBE. Of 8 differences over 0.3 eV between those cases, r²SCAN+rVV10 had the right sign in 8, and was off by 0.63 eV (39%) on average. Most of the references rest on desorption peaks with an assumed prefactor, and are uncertain by about 15%. The largest misses, on diamond, are each for one mechanism. RPBE has no dispersion term, so can put a state that dispersion binds, as it does a large adsorbed molecule, far too high. The methods' agreement is therefore also counted without it. A value “on a cluster” is a hybrid's on the slab, corrected to the named method on a cluster that is cut from it, and so isn't independent of that hybrid's."}, {"for": ["none"], "about": "Plane-wave PAW DFT on slabs in the DFT code, with no zero-point terms. A learned potential proposed the structures, r²SCAN+rVV10 converged them, and any other method is a single point on those. This sort of step missed our check against measurements. Against 6 measured barriers to the desorption of H₂ from Si, Ge and diamond, and of HCl and HBr from Ge, with zero-point terms added and the lowest of our mechanisms for each, r²SCAN+rVV10 was off by 0.33 eV on average (15% of their mean size), and too high in 4. On the same structures the error was 0.34 eV (15%) in HSE06-D3(BJ), 0.43 eV (19%) in rev-vdW-DF2, 0.49 eV (21%) in RPBE. Of 8 differences over 0.3 eV between those cases, r²SCAN+rVV10 had the right sign in 8, and was off by 0.63 eV (39%) on average. Most of the references rest on desorption peaks with an assumed prefactor, and are uncertain by about 15%. The largest misses, on diamond, are each for one mechanism. RPBE has no dispersion term, so can put a state that dispersion binds, as it does a large adsorbed molecule, far too high. The methods' agreement is therefore also counted without it."}], "members": [{"member": "H", "r²SCAN+rVV10": 2.66, "CCSD(T) on a cluster": 2.84, "HSE06-D3(BJ)": 2.62, "rev-vdW-DF2": 2.49, "RPBE": 2.51, "ωB97M-V on a cluster": 2.83}, {"member": "none", "r²SCAN+rVV10": 2.47, "HSE06-D3(BJ)": 2.43, "rev-vdW-DF2": 2.31, "RPBE": 2.32}], "agreement": {"margin": 0.03, "all methods but CCSD(T) on a cluster and RPBE and ωB97M-V on a cluster": {"on_each_member's_sign": {"agree": 2, "disagree": 0}, "on_each_pair's_order": {"agree": 1, "disagree": 0}}, "all methods": {"on_each_member's_sign": {"agree": 2, "disagree": 0}, "on_each_pair's_order": {"agree": 1, "disagree": 0}}, "HSE06-D3(BJ) against r²SCAN+rVV10": {"on_each_member's_sign": {"agree": 2, "disagree": 0}, "on_each_pair's_order": {"agree": 1, "disagree": 0}, "mean_difference": -0.04, "mean_absolute_difference_as_percent_of_the_mean_size": 1.6, "mean_absolute_difference_in_changes_between_members_as_percent_of_their_mean_size": 0.0}, "rev-vdW-DF2 against r²SCAN+rVV10": {"on_each_member's_sign": {"agree": 2, "disagree": 0}, "on_each_pair's_order": {"agree": 1, "disagree": 0}, "mean_difference": -0.165, "mean_absolute_difference_as_percent_of_the_mean_size": 6.4, "mean_absolute_difference_in_changes_between_members_as_percent_of_their_mean_size": 5.3}, "RPBE against r²SCAN+rVV10": {"on_each_member's_sign": {"agree": 2, "disagree": 0}, "on_each_pair's_order": {"agree": 1, "disagree": 0}, "mean_difference": -0.15, "mean_absolute_difference_as_percent_of_the_mean_size": 5.8, "mean_absolute_difference_in_changes_between_members_as_percent_of_their_mean_size": 0.0}}}, {"quantity": "the reaction energy, in eV", "methods_and_checks": [{"for": ["H"], "about": "Plane-wave PAW DFT on slabs in the DFT code, with no zero-point terms. A learned potential proposed the structures, r²SCAN+rVV10 converged them, and any other method is a single point on those. This sort of step missed our check against measurements. Against 6 measured barriers to the desorption of H₂ from Si, Ge and diamond, and of HCl and HBr from Ge, with zero-point terms added and the lowest of our mechanisms for each, r²SCAN+rVV10 was off by 0.33 eV on average (15% of their mean size), and too high in 4. On the same structures the error was 0.34 eV (15%) in HSE06-D3(BJ), 0.43 eV (19%) in rev-vdW-DF2, 0.49 eV (21%) in RPBE. Of 8 differences over 0.3 eV between those cases, r²SCAN+rVV10 had the right sign in 8, and was off by 0.63 eV (39%) on average. Most of the references rest on desorption peaks with an assumed prefactor, and are uncertain by about 15%. The largest misses, on diamond, are each for one mechanism. RPBE has no dispersion term, so can put a state that dispersion binds, as it does a large adsorbed molecule, far too high. The methods' agreement is therefore also counted without it. A value “on a cluster” is a hybrid's on the slab, corrected to the named method on a cluster that is cut from it, and so isn't independent of that hybrid's."}, {"for": ["none"], "about": "Plane-wave PAW DFT on slabs in the DFT code, with no zero-point terms. A learned potential proposed the structures, r²SCAN+rVV10 converged them, and any other method is a single point on those. This sort of step missed our check against measurements. Against 6 measured barriers to the desorption of H₂ from Si, Ge and diamond, and of HCl and HBr from Ge, with zero-point terms added and the lowest of our mechanisms for each, r²SCAN+rVV10 was off by 0.33 eV on average (15% of their mean size), and too high in 4. On the same structures the error was 0.34 eV (15%) in HSE06-D3(BJ), 0.43 eV (19%) in rev-vdW-DF2, 0.49 eV (21%) in RPBE. Of 8 differences over 0.3 eV between those cases, r²SCAN+rVV10 had the right sign in 8, and was off by 0.63 eV (39%) on average. Most of the references rest on desorption peaks with an assumed prefactor, and are uncertain by about 15%. The largest misses, on diamond, are each for one mechanism. RPBE has no dispersion term, so can put a state that dispersion binds, as it does a large adsorbed molecule, far too high. The methods' agreement is therefore also counted without it."}], "members": [{"member": "H", "r²SCAN+rVV10": 2.18, "CCSD(T) on a cluster": 2.13, "HSE06-D3(BJ)": 2.16, "rev-vdW-DF2": 1.94, "RPBE": 1.83, "ωB97M-V on a cluster": 2.28}, {"member": "none", "r²SCAN+rVV10": 2.13, "HSE06-D3(BJ)": 2.07, "rev-vdW-DF2": 1.86, "RPBE": 1.73}], "agreement": {"margin": 0.03, "all methods but CCSD(T) on a cluster and RPBE and ωB97M-V on a cluster": {"on_each_member's_sign": {"agree": 2, "disagree": 0}, "on_each_pair's_order": {"agree": 1, "disagree": 0}}, "all methods": {"on_each_member's_sign": {"agree": 2, "disagree": 0}, "on_each_pair's_order": {"agree": 1, "disagree": 0}}, "HSE06-D3(BJ) against r²SCAN+rVV10": {"on_each_member's_sign": {"agree": 2, "disagree": 0}, "on_each_pair's_order": {"agree": 1, "disagree": 0}, "mean_difference": -0.04, "mean_absolute_difference_as_percent_of_the_mean_size": 1.9, "mean_absolute_difference_in_changes_between_members_as_percent_of_their_mean_size": 80.0}, "rev-vdW-DF2 against r²SCAN+rVV10": {"on_each_member's_sign": {"agree": 2, "disagree": 0}, "on_each_pair's_order": {"agree": 1, "disagree": 0}, "mean_difference": -0.255, "mean_absolute_difference_as_percent_of_the_mean_size": 11.8, "mean_absolute_difference_in_changes_between_members_as_percent_of_their_mean_size": 60.0}, "RPBE against r²SCAN+rVV10": {"on_each_member's_sign": {"agree": 2, "disagree": 0}, "on_each_pair's_order": {"agree": 1, "disagree": 0}, "mean_difference": -0.375, "mean_absolute_difference_as_percent_of_the_mean_size": 17.4, "mean_absolute_difference_in_changes_between_members_as_percent_of_their_mean_size": 100.0}}}]}